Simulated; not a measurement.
{"formula": "Ti5N2", "space_group": "C2/c", "property": "relaxed structure and formation energy", "method": {"name": "r²SCAN", "program": "dft", "known_error": "On compounds other than oxides and halides in our tests, it missed measured formation enthalpies by 0.06 eV per atom and volumes by 1.6% on average. Its competing phases and elements may have used any of our builds. Put on one zero, their energies agreed within 0.13 meV per atom in nine of ten, but about one magnetic run in fifty ended in another state."}, "notes": ["The hull is built from a list of measured and predicted phases of these elements, in the same method. Most of those were relaxed by a learned potential and then loosely by DFT, which in a few left the potential's cell as it was.", "In our tests the cohesive energies of 22 transition metals missed by 0.4 eV per atom on average, and a compound carries its elements' errors in proportion.", "The states at the Fermi level are averaged over about 0.1 eV.", "A label such as Ti1 counts that element's sites, in the structure's order.", "The formation energy is relative to ω-Ti (lower in r²SCAN than its usual form) and N₂ molecules.", "Our list of phases has no other structure of this formula, so none was compared."], "values": {"formation_energy_eV_per_atom": -1.22, "energy_above_hull_meV_per_atom": 30, "cohesive_energy_eV_per_atom": 5.93, "band_gap_eV": 0.0, "states_at_fermi_level_per_eV_per_atom": 0.52, "unenhanced_sommerfeld_coefficient_mJ_per_K2_per_mol_of_atoms": 1.24, "density_g_per_cm3": 4.83, "volume_Å3_per_atom": 13.12, "magnetic_order": "none", "dimensions_of_bonding": 3, "is_polar": false, "nearest_neighbours_Å": {"Ti–N": 2.06}, "neighbours": {"Ti1": "2 N at 2.10 Å (132° apart) and 12 Ti at 2.94 to 3.07 Å", "Ti2": "2 N at 2.06 Å (139° apart) and 12 Ti at 2.82 to 3.28 Å", "Ti3": "3 N (2 at 2.06 and 1 at 2.10 Å) and 12 Ti at 2.82 to 3.27 Å", "N": "6 Ti (4 at 2.06 and 2 at 2.10 Å) [NTi₆ octahedron, angles 85 to 95°]"}, "lowest_mixture_of_other_formulas": [{"formula": "Ti2N", "space_group": "P4_2/mnm", "share_of_atoms": 0.857, "formation_energy_eV_per_atom": -1.458, "structure_is_from": "the Materials Project"}, {"formula": "Ti", "share_of_atoms": 0.143}], "energy_above_that_mixture_meV_per_atom": 30}, "structure": {"cell": {"a": 13.258, "b": 4.987, "c": 5.729, "beta": 104.01}, "sites": [["Ti", "4e", 0, 0.0706, 0.25], ["Ti", "8f", 0.1016, 0.4411, 0.9805], ["Ti", "8f", 0.2062, 0.0654, 0.6342], ["N", "8f", 0.1488, 0.2423, 0.3029]], "relaxed_in": "r²SCAN", "before_relaxation": {"source": "a calculated one from the Alexandria database", "space_group": "C2/c", "cell": {"a": 13.299, "b": 5.014, "c": 5.75, "beta": 104.27}, "sites": [["Ti", "4e", 0, 0.0722, 0.25], ["Ti", "8f", 0.1011, 0.4386, 0.9768], ["Ti", "8f", 0.2059, 0.0671, 0.6344], ["N", "8f", 0.1486, 0.2426, 0.3018]]}}, "notes_on_the_results": {"notes": ["DFT reaches this structure both by itself and after a learned potential has taken the relaxation's first steps. No distortion of lower symmetry was looked for, except any that an order of spins or orbitals brings, so the crystal may be unstable against one.", "Through their 2 N, Ti1 and Ti2 each share corners with 10 Ti (Ti–N–Ti 87 to 176°). Through its 3 N, Ti3 shares an edge with 1 Ti, and corners with 13 Ti (Ti–N–Ti 87 to 176°).", "No lower state came from starting with parallel or opposed spins."]}, "run_times": {"relaxation_and_ground_state": ["The learned potential PET-MAD, first guess at the structure, which DFT may not use (14 atoms): 15 s on 4 vCPUs (AMD EPYC).", "r²SCAN single point, 5 runs (14 atoms): from 30 s (200 k-points, spin-polarised, light settings) to 52 s (540 k-points) on 16 vCPUs (Intel Xeon), summing to 3.5 min.", "r²SCAN single point, 4 runs (spin-polarised): from 3 s (14 atoms, 60 k-points) to 4 s (14 atoms, 200 k-points, light settings) on one H100 GPU, summing to 14 s.", "r²SCAN single point, 4 runs (14 atoms, light settings): from 6 s (200 k-points) to 69 s (200 k-points, spin-polarised) on 4 vCPUs, summing to 1.8 min.", "r²SCAN relaxation (14 atoms, 243 k-points, 8 steps): 73 s on 16 vCPUs (Intel Xeon).", "r²SCAN relaxation (14 atoms, 100 k-points, 5 steps): 3 s on one H100 GPU.", "r²SCAN single point with band energies (14 atoms, 240 k-points, bands at 353 k-points): 3 s on one H100 GPU.", "Together these used 84 vCPU-minutes and 21 s of an H100."]}}